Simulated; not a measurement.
{"formula": "SrZnAsF", "space_group": "P4/nmm", "property": "point defect", "of": {"defect": "Sr vacancy"}, "method": {"name": "r²SCAN supercell at one k-point, searched from several starting structures in PBEsol, corrected for its size, and set against HSE06's band edges", "program": "VASP 6.6.1, with our DFT code for the band edges and the permittivity, and pydefect 0.10.1 for the correction", "known_error": "This sort of defect wasn't checked systematically, but donors' levels deeper than 0.1 eV were 0.4 eV from measured ones on average, and anion vacancies' 0.6 eV; formation energies were 0.5 eV off for Schottky and Frenkel pairs, nearly all in halides, and a like calculation of neutral oxygen vacancies was 0.8 eV off."}, "notes": ["Charges from +2 to −2 were calculated, in a supercell of 64 atoms whose images lie 11.6 Å apart. There, at one mean-value k-point, away from Γ, VASP relaxed 18 defect structures with PBEsol, and then, with r²SCAN, the best at each charge that the defect held. A relaxation stops, often at its first step in the second functional, once it is predicted to gain under 4 meV more in the first or 8 meV in the second, and that gain is counted. One that runs out of steps may have up to 50 meV left. The size correction (after Kumagai and Oba) uses a static permittivity of 13.1 to 17.0 by axis."], "caution": "Some of these results are doubtful; see the notes after them.", "values": {"host_band_gap_eV": 1.5, "stable_charges": [0, -1, -2], "transition_levels": [{"charges": "0/-1", "above_valence_band_eV": 0.04, "below_conduction_band_eV": 1.46, "kind": "shallow acceptor"}, {"charges": "-1/-2", "above_valence_band_eV": 0.16, "below_conduction_band_eV": 1.34, "kind": "shallow acceptor"}], "formation_energy_with_fermi_level_at_valence_band_top_eV": {"0": 2.45, "-1": 2.49, "-2": 2.65}, "formation_energy_with_fermi_level_in_mid_gap_eV": 1.15, "growth_for_these_energies": {"favours_the_defect": "most", "chemical_potentials_from_elements_at_0_K_eV": {"Sr": -3.33}, "in_equilibrium_with": ["solid SrF₂ from the Materials Project", "solid Zn₃As₂ from the Materials Project", "solid ZnAs₂ from the Materials Project"]}, "opposite_growth": {"chemical_potentials_from_elements_at_0_K_eV": {"Sr": -1.66}, "in_equilibrium_with": ["solid SrF₂ from the Materials Project", "solid Sr₄Zn₅₁ from the Materials Project", "solid Sr₂ZnAs₂ (structure by analogy)"], "adds_to_formation_energy_eV": 1.67}}, "structure": {"origin_choice": 2, "cell": {"a": 4.099, "c": 9.124}, "sites": [["Sr", "2c", 0.25, 0.25, 0.3468], ["Zn", "2a", 0.75, 0.25, 0], ["As", "2c", 0.25, 0.25, 0.8318], ["F", "2b", 0.75, 0.25, 0.5]], "relaxed_in": "r²SCAN", "starting_structure": "a calculated one from the Materials Project"}, "ground_state": {"method": "r²SCAN", "program": "our DFT code", "energy_above_hull_meV_per_atom": 0, "magnetic_order": "none"}, "notes_on_the_results": {"notes": ["Aligned by the mean electrostatic potential, HSE06's valence-band top lies 0.22 eV below r²SCAN's, and its conduction-band bottom 0.21 eV above r²SCAN's, whose gap is 1.07 eV with the supercell's settings. Unless it is said below, a deep level stays put while those edges move, so its depth changes by that edge's shift.", "The level (0/−1) is shallow: no deeper state of its hole was found by a search that began in PBEsol, and a hydrogen-like model with a calculated band mass of 0.73 free-electron masses binds it by roughly 0.04 eV. The level (−1/−2) is shallow: no deeper state of its hole was found by a search that began in PBEsol, and a hydrogen-like model with a calculated band mass of 0.73 free-electron masses binds it by roughly 0.16 eV.", "At a charge of −2, its 4 nearest F (at first 2.48 Å away) move about 0.25 Å outwards.", "At a charge of 0 at least one starting structure didn't settle, or rearranged the whole cell, and is left out. At a charge of 0 or above, the vacancy's holes can bond the anions around it in many ways. So further starting structures brought those anions together, or moved one towards the empty site. The most promising new structures, if any, were also relaxed in r²SCAN, and count where it finds them clearly lower. A still lower one isn't ruled out.", "F₂ is taken as no richer than at 1000 K and 1 bar, and all else is at 0 K. With the Fermi level less than 0.18 eV below the conduction-band bottom its energy is below zero, so it would form until it had pushed the Fermi level back.", "The remaining notes are on the crystal's structure and ground state.", "At its size, the gap in r²SCAN is typically 20 to 40% too narrow, by our tests, and can be under half the real one."]}, "run_times": {"this_property": ["Our DFT code, r²SCAN single point (8 atoms, 64 k-points): 6 s on 4 vCPUs (AMD EPYC).", "Our DFT code, HSE06 single point (8 atoms, 147 k-points): 24 s on 16 vCPUs (AMD EPYC).", "Our DFT code, r²SCAN single point with band energies (8 atoms, 128 k-points, bands at 4 k-points): 12 s on 4 vCPUs (Intel Xeon).", "Our DFT code, r²SCAN DFPT Γ-point phonons, permittivity and Born charges with their ground state (8 atoms, 144 k-points, 1,152-point k-mesh for the density and further k-points of its own for the field's response): 74 s on 16 vCPUs (AMD EPYC).", "pydefect, finite-size charge corrections, 11 runs: 2 to 4 s each on 4 vCPUs, summing to 26 s.", "Its runs, timed or not, include those on the perfect crystal, and any on an element, but not those behind its hull of competing phases."]}}